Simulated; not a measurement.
{"formula": "Sc4HfRu5", "space_group": "P4/mmm", "property": "Bader charges", "method": {"name": "r²SCAN, with Bader's analysis of the density", "program": "our DFT code", "known_error": "In our tests on over 100 crystals, our DFT code's and VASP's mean charges of an element differed by 0.01 e in the median, and by about 0.3 e at most, in perchlorates, where our DFT code's match a calculation with all the electrons."}, "notes": ["A Bader charge is not an oxidation state: in a salt it's usually smaller, and in an alloy it also counts how the atoms share the space.", "Our own script averages the atoms' charges, and gives any maximum of the density on a bond between two like atoms of a non-metal or metalloid to those atoms.", "Electrons between the atoms, as in an electride, count as an atom's unless the density has a maximum there.", "The values leave out spin–orbit coupling."], "values": {"mean_charges_e": {"Sc": 1.49, "Hf": 1.53, "Ru": -1.5}, "mean_basin_volumes_Å3": {"Sc": 10.0, "Hf": 12.7, "Ru": 22.2}}, "structure": {"cell": {"a": 3.201, "c": 15.998}, "sites": [["Sc", "2g", 0, 0, 0.2021], ["Sc", "2g", 0, 0, 0.4005], ["Hf", "1a", 0, 0, 0], ["Ru", "1d", 0.5, 0.5, 0.5], ["Ru", "2h", 0.5, 0.5, 0.0982], ["Ru", "2h", 0.5, 0.5, 0.2999]], "relaxed_in": "r²SCAN", "starting_structure": "a calculated one from the Alexandria database"}, "ground_state": {"method": "r²SCAN", "program": "our DFT code", "energy_above_hull_meV_per_atom": 4, "magnetic_order": "none"}, "run_times": {"this_property": ["Our DFT code, r²SCAN single point with Bader charges (10 atoms, 512 k-points): 29 s on 4 vCPUs (AMD EPYC)."]}}